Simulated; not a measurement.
{"material": "amorphous SiO₂/largely crystalline HfO₂ with an oxide layer of 75% V and 25% Sc", "family": "dipole layers between amorphous silica and largely crystalline hafnia", "design": {"dopant": "V", "codopant": "Sc", "share": 25}, "added_cations_1e14_per_cm2": {"Sc": 1.81, "V": 5.44}, "method": "Learned potentials made this structure. NEP89 quenched the two films, and PET-MAD relaxed them, and then, with every mass set to 25 u, melted the middle of the stack at 5000 K, held it at 3200 K for 4.5 ps, cooled it to 1400 K in 9 ps and then to 100 K, and relaxed it. r²SCAN at 500 eV (PAW, Γ point, dipole correction) then relaxed it for up to 12 steps, towards 0.12 eV/Å. Atoms tagged 0 stayed where the potentials put them, and those tagged 2 moved as one body. The undoped stacks' and crystalline oxides' values were calculated beforehand in the DFT code, with the same PAW files. A threshold shift is the vacuum step of a blank, which is the same stack with a layer of HfO₂, less this stack's.", "check_against_measurements": "This method missed its check: for six elements, differences between mean shifts were 0.32 V off, where 0.25 was allowed and predicting no change gives 0.44. That supports a large change's direction, and not its size. The other quantities are unchecked. Measured with Sc alone, in other stacks: −0.05 V for a whole film of its oxide, with fixed charge taken out (Adachi et al., ECS Transactions 11(4), 157, 2007). No measured shift was compared for V.", "limits": "There is no silicon channel, gate metal or fixed charge, and the layer was put at the interface by hand. The potentials have no explicit long-range electrostatics. PET-MAD's energies favour large dipoles more than r²SCAN's do, so it probably exaggerates differences between layers. The slab's free faces can set its gap. The melt's height is fixed by an assumed volume for each oxide, which the added thickness mostly repeats.", "note": "This is one small glass. Its step scatters from glass to glass by 0.6 to 1.2 V, depending on the layer, so only the mean of many is a prediction. A state's shares are as the DFT code divides it among the atoms, and another division would give other shares.", "zero_of_the_shifts": "The blank only adds HfO₂ to HfO₂, which should shift nothing, yet its vacuum step lies 0.26 ± 0.05 V from that of the stack with no layer, for an unknown cause. So the zero of these shifts is unsure by about that much, and those from the blank were mostly more negative than the measured ones. This layer's mean shift is negative from the blank and positive from the stack with no layer, so the calculation doesn't show which way it moves a threshold.", "threshold_shift_of_all_cells_V": {"mean": -0.127, "standard_error": 0.072, "cells": 121, "mean_from_the_stack_with_no_layer": 0.141}, "r2SCAN": {"vacuum_step_hafnia_less_silica_eV": -0.907, "slab_gap_eV": 1.489, "highest_filled_state_shares": {"Si": 0.0, "O": 0.95, "Hf": 0.05, "V": 0.0, "Sc": 0.0}, "lowest_empty_state_shares": {"Si": 0.0, "O": 0.24, "Hf": 0.02, "V": 0.74, "Sc": 0.0}, "threshold_shift_V": -0.709, "largest_force_left_eV_per_angstrom": 0.11, "dopants": {"Sc": {"effective_coordination_number": 5.11, "oxygen_bond_angstrom": 2.09, "share_of_its_oxygens_on_Si": 0.4, "share_of_its_oxygens_on_Hf": 0.6}, "V": {"effective_coordination_number": 3.9, "oxygen_bond_angstrom": 1.72, "share_of_its_oxygens_on_Si": 0.13, "share_of_its_oxygens_on_Hf": 0.7}}, "Si_O_Si_bridges": 45, "oxygens_on_one_Si": 6, "O_O_bonds": 0}, "structure_from_the_learned_potentials": {"cell_angstrom": [10.5, 10.5, 30.0], "elements": "Si O Si O O O O O O Si O O O O Si Si O Si O Si O O O O Si O Si Si O O Si O O Si Si Si O O O Si O Si O O O Si Si Si Si O O O O O O O O O O O Si Si O O Si O O Si O O O O Hf O O O O O O O O O O O Hf Hf Hf O Hf O O O O O Hf Hf O O Hf O Hf O O O Hf O O O O Hf Hf O O Hf O O O O Hf Hf O O Hf Hf O O Hf O O Hf O O O Hf Hf O O O Hf O Hf O Hf O V V O O V O O O V O V O O O O O Sc O O V Sc O O O O O", "tags": "11101010110010101110000110000110000010011010110111100110111000100001110011112122211211121222111221212222121122212221211121121112211112211221222211111111111111111111111111", "positions_angstrom": [[5.498, 9.685, 13.572], [10.349, 1.097, 10.538], [3.427, 9.802, 11.679], [9.895, 1.526, 6.362], [6.169, 2.537, 12.365], [2.95, 8.216, 5.639], [1.126, 3.998, 15.84], [3.954, 6.67, 9.064], [8.762, 2.357, 12.31], [9.973, 1.312, 12.128], [7.539, 0.433, 5.593], [5.524, 9.154, 5.564], [1.469, 7.127, 11.977], [8.316, 4.594, 8.005], [6.965, 8.87, 11.099], [4.426, 3.384, 8.887], [3.504, 2.474, 12.75], [7.223, 4.458, 9.151], [1.976, 2.508, 10.576], [0.412, 2.685, 6.904], [1.203, 8.597, 7.551], [1.874, 0.763, 8.529], [1.94, 2.366, 6.488], [7.313, 5.859, 9.942], [8.133, 6.066, 11.318], [10.326, 4.081, 6.339], [7.068, 9.426, 6.034], [8.041, 10.284, 8.634], [0.317, 2.795, 8.533], [5.746, 8.36, 10.157], [2.017, 2.843, 12.154], [9.375, 7.399, 7.585], [2.1, 6.208, 7.134], [9.219, 7.242, 5.967], [4.06, 9.236, 6.294], [2.875, 1.327, 7.339], [0.796, 2.059, 12.878], [3.12, 4.274, 8.559], [8.546, 5.795, 5.642], [7.532, 3.258, 11.824], [4.176, 8.944, 12.928], [1.636, 7.568, 6.361], [7.787, 7.602, 11.699], [5.764, 4.244, 8.534], [7.555, 3.268, 10.2], [4.748, 2.09, 11.734], [8.265, 1.59, 6.47], [4.354, 8.222, 9.323], [0.535, 6.786, 10.681], [4.593, 2.988, 10.423], [7.753, 9.964, 10.182], [0.289, 7.352, 5.434], [3.415, 0.221, 6.295], [9.742, 5.938, 11.159], [3.279, 8.935, 10.323], [9.588, 9.929, 8.298], [7.679, 4.827, 12.301], [4.519, 0.518, 11.382], [6.639, 9.697, 12.462], [7.849, 1.303, 8.049], [10.303, 8.498, 8.348], [2.657, 5.803, 8.608], [1.438, 5.91, 9.665], [7.112, 9.356, 7.666], [8.732, 4.411, 6.461], [4.313, 8.902, 7.845], [8.168, 8.371, 5.433], [0.981, 1.724, 9.55], [2.074, 10.324, 12.276], [0.016, 8.1, 9.898], [4.19, 2.051, 7.985], [7.878, 3.098, 5.968], [3.134, 8.743, 18.644], [3.999, 3.424, 15.416], [2.343, 6.945, 16.477], [7.378, 5.543, 20.853], [0.684, 4.224, 24.566], [7.529, 5.431, 16.671], [4.185, 4.225, 24.566], [0.684, 9.474, 24.567], [9.436, 1.815, 22.557], [4.224, 0.668, 21.039], [9.24, 9.731, 19.251], [7.685, 9.472, 24.566], [5.958, 0.028, 20.254], [2.752, 4.978, 16.098], [5.547, 7.073, 20.418], [4.186, 9.473, 24.566], [2.583, 5.075, 19.937], [5.936, 9.79, 22.747], [5.933, 1.817, 22.557], [9.436, 9.79, 22.746], [4.238, 8.894, 16.993], [6.671, 9.798, 18.388], [0.359, 3.328, 17.549], [2.434, 8.323, 24.137], [4.182, 7.033, 24.504], [9.799, 2.267, 15.734], [9.436, 3.073, 24.139], [4.696, 8.828, 20.112], [4.186, 5.658, 23.036], [7.687, 4.224, 24.567], [7.688, 7.031, 24.507], [4.186, 1.783, 24.513], [9.277, 5.108, 20.218], [2.435, 4.542, 22.748], [4.473, 5.411, 20.973], [2.858, 0.178, 18.917], [9.436, 4.537, 22.744], [5.936, 3.073, 24.14], [9.436, 8.322, 24.138], [7.782, 0.544, 20.959], [0.685, 7.031, 24.51], [4.187, 0.411, 23.041], [2.429, 7.069, 22.553], [0.734, 5.398, 20.769], [0.686, 1.782, 24.512], [9.864, 0.013, 13.033], [5.899, 10.102, 16.567], [0.78, 8.266, 16.363], [2.437, 1.82, 22.558], [1.201, 8.629, 18.177], [9.485, 1.37, 20.224], [2.435, 3.075, 24.141], [0.69, 0.583, 20.936], [2.237, 4.534, 18.042], [2.438, 1.466, 20.304], [5.936, 4.54, 22.748], [5.936, 7.066, 22.555], [5.593, 3.458, 20.542], [1.026, 2.653, 19.35], [8.266, 8.065, 17.11], [8.808, 3.228, 20.218], [7.686, 0.408, 23.039], [0.685, 5.66, 23.037], [4.732, 1.193, 16.714], [6.203, 6.979, 18.474], [7.685, 1.781, 24.509], [0.687, 0.41, 23.04], [4.754, 5.887, 16.43], [7.688, 5.657, 23.037], [9.438, 7.066, 22.555], [5.935, 8.323, 24.136], [2.436, 9.794, 22.749], [2.658, 5.918, 12.566], [9.29, 0.893, 16.455], [6.012, 1.889, 19.542], [5.664, 4.383, 18.661], [8.114, 8.61, 18.988], [2.478, 1.205, 15.189], [3.155, 6.112, 14.24], [5.16, 0.654, 14.217], [4.027, 1.743, 15.233], [3.61, 3.241, 20.29], [8.857, 6.433, 17.248], [5.741, 8.793, 14.921], [3.374, 6.809, 19.339], [1.778, 4.408, 12.458], [7.24, 8.428, 20.452], [10.364, 10.102, 15.911], [1.109, 0.054, 13.988], [3.972, 5.876, 11.692], [7.664, 0.509, 16.078], [5.973, 5.593, 17.529], [3.686, 7.884, 15.23], [10.092, 6.59, 16.124], [1.998, 8.915, 14.892], [9.588, 1.527, 18.086], [9.681, 4.805, 18.147], [9.003, 6.928, 19.048]]}, "structure_after_r2SCAN": {"cell_angstrom": [10.5, 10.5, 30.0], "elements": "Si O Si O O O O O O Si O O O O Si Si O Si O Si O O O O Si O Si Si O O Si O O Si Si Si O O O Si O Si O O O Si Si Si Si O O O O O O O O O O O Si Si O O Si O O Si O O O O Hf O O O O O O O O O O O Hf Hf Hf O Hf O O O O O Hf Hf O O Hf O Hf O O O Hf O O O O Hf Hf O O Hf O O O O Hf Hf O O Hf Hf O O Hf O O Hf O O O Hf Hf O O O Hf O Hf O Hf O V V O O V O O O V O V O O O O O Sc O O V Sc O O O O O", "tags": "11101010110010101110000110000110000010011010110111100110111000100001110011112122211211121222111221212222121122212221211121121112211112211221222211111111111111111111111111", "positions_angstrom": [[5.462, 9.677, 13.561], [10.326, 1.097, 10.52], [3.407, 9.815, 11.657], [9.895, 1.526, 6.362], [6.143, 2.548, 12.368], [2.95, 8.216, 5.639], [1.076, 3.939, 15.811], [3.954, 6.67, 9.064], [8.737, 2.354, 12.296], [9.942, 1.306, 12.106], [7.539, 0.433, 5.593], [5.524, 9.154, 5.564], [1.444, 7.116, 11.972], [8.316, 4.594, 8.005], [6.951, 8.87, 11.099], [4.426, 3.384, 8.887], [3.475, 2.472, 12.748], [7.22, 4.462, 9.148], [1.965, 2.488, 10.576], [0.412, 2.685, 6.904], [1.203, 8.597, 7.551], [1.874, 0.763, 8.529], [1.94, 2.366, 6.488], [7.303, 5.864, 9.937], [8.118, 6.067, 11.314], [10.326, 4.081, 6.339], [7.068, 9.426, 6.034], [8.041, 10.284, 8.634], [0.317, 2.795, 8.533], [5.732, 8.359, 10.16], [1.986, 2.822, 12.152], [9.375, 7.399, 7.585], [2.1, 6.208, 7.134], [9.219, 7.242, 5.967], [4.06, 9.236, 6.294], [2.875, 1.327, 7.339], [0.761, 2.04, 12.867], [3.12, 4.274, 8.559], [8.546, 5.795, 5.642], [7.509, 3.263, 11.825], [4.149, 8.949, 12.894], [1.636, 7.568, 6.361], [7.772, 7.6, 11.7], [5.764, 4.244, 8.534], [7.538, 3.275, 10.203], [4.722, 2.1, 11.734], [8.265, 1.59, 6.47], [4.347, 8.222, 9.32], [0.52, 6.779, 10.668], [4.576, 2.998, 10.425], [7.744, 9.959, 10.181], [0.289, 7.352, 5.434], [3.415, 0.221, 6.295], [9.724, 5.933, 11.139], [3.264, 8.944, 10.302], [9.588, 9.929, 8.298], [7.66, 4.832, 12.301], [4.496, 0.532, 11.362], [6.614, 9.694, 12.461], [7.849, 1.303, 8.049], [10.303, 8.498, 8.348], [2.657, 5.803, 8.608], [1.432, 5.911, 9.658], [7.112, 9.356, 7.666], [8.732, 4.411, 6.461], [4.313, 8.902, 7.845], [8.168, 8.371, 5.433], [0.972, 1.717, 9.544], [2.052, 10.332, 12.25], [0.011, 8.103, 9.897], [4.19, 2.051, 7.985], [7.878, 3.098, 5.968], [3.014, 8.653, 18.594], [3.925, 3.398, 15.41], [2.279, 6.928, 16.472], [7.217, 5.418, 20.813], [0.54, 4.116, 24.538], [7.462, 5.386, 16.641], [4.042, 4.116, 24.538], [0.541, 9.365, 24.539], [9.293, 1.707, 22.529], [4.085, 0.557, 21.014], [9.167, 9.626, 19.264], [7.541, 9.364, 24.538], [5.828, -0.043, 20.223], [2.665, 4.952, 16.115], [5.443, 6.989, 20.39], [4.043, 9.364, 24.538], [2.457, 4.992, 19.949], [5.792, 9.682, 22.719], [5.79, 1.709, 22.529], [9.293, 9.681, 22.718], [4.171, 8.854, 16.975], [6.599, 9.734, 18.37], [0.283, 3.268, 17.519], [2.291, 8.214, 24.109], [4.038, 6.924, 24.476], [9.706, 2.241, 15.718], [9.292, 2.965, 24.111], [4.6, 8.737, 20.036], [4.042, 5.549, 23.008], [7.544, 4.115, 24.539], [7.544, 6.923, 24.479], [4.043, 1.675, 24.486], [9.151, 5.011, 20.206], [2.291, 4.434, 22.72], [4.347, 5.327, 20.939], [2.737, 0.084, 18.884], [9.292, 4.429, 22.716], [5.792, 2.964, 24.112], [9.292, 8.214, 24.11], [7.653, 0.448, 20.929], [0.542, 6.923, 24.483], [4.043, 0.302, 23.013], [2.286, 6.96, 22.525], [0.597, 5.286, 20.757], [0.542, 1.674, 24.484], [9.824, -0.005, 12.991], [5.827, 10.06, 16.564], [0.665, 8.212, 16.303], [2.294, 1.712, 22.531], [1.069, 8.588, 18.097], [9.358, 1.267, 20.209], [2.292, 2.966, 24.113], [0.565, 0.506, 20.91], [2.129, 4.478, 18.034], [2.323, 1.375, 20.274], [5.793, 4.432, 22.721], [5.793, 6.958, 22.527], [5.477, 3.41, 20.5], [0.94, 2.569, 19.307], [8.228, 8.006, 17.116], [8.698, 3.134, 20.17], [7.543, 0.299, 23.011], [0.541, 5.551, 23.009], [4.666, 1.157, 16.705], [6.091, 6.906, 18.436], [7.542, 1.673, 24.481], [0.543, 0.302, 23.012], [4.688, 5.844, 16.381], [7.544, 5.549, 23.009], [9.295, 6.957, 22.527], [5.792, 8.214, 24.109], [2.293, 9.686, 22.722], [2.617, 5.895, 12.561], [9.204, 0.848, 16.418], [5.879, 1.82, 19.527], [5.549, 4.316, 18.608], [8.03, 8.522, 18.983], [2.433, 1.157, 15.158], [3.074, 6.085, 14.23], [5.1, 0.647, 14.19], [3.975, 1.721, 15.226], [3.496, 3.158, 20.256], [8.798, 6.351, 17.248], [5.692, 8.78, 14.904], [3.195, 6.73, 19.33], [1.737, 4.391, 12.43], [7.129, 8.328, 20.434], [10.276, 10.068, 15.852], [1.064, 0.011, 13.963], [3.942, 5.856, 11.7], [7.58, 0.464, 16.039], [5.894, 5.523, 17.483], [3.619, 7.864, 15.217], [10.036, 6.483, 16.128], [1.917, 8.859, 14.853], [9.502, 1.434, 18.057], [9.589, 4.727, 18.138], [8.905, 6.839, 19.053]]}, "run_times": ["melt and quench of 2 cells with the learned potential PET-MAD, 64 runs (170 atoms): 3,135 to 6,532 s each on 4 vCPUs (AMD EPYC).", "r²SCAN relaxation, 127 runs (170 atoms): 95 to 1,466 s each on 16 vCPUs (AMD EPYC, Intel Xeon).", "HSE06 single point, 4 runs (170 atoms): 606 to 835 s each on 16 vCPUs (AMD EPYC)."]}